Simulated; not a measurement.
{"formula": "CaPuGe2O7", "space_group": "C2", "property": "magnetic ground state among collinear orders", "method": {"name": "r²SCAN+U (U = 1 eV on Pu)", "program": "dft", "known_error": "Our tests don't give its error for the magnetic order of a compound of Np or Pu, and it can choose the wrong order, or give one to a crystal that really has none."}, "notes": ["The moments are spins alone, and a site's is that within a sphere whose radius is about 0.4 of its atom's shortest bond.", "The values with spin–orbit coupling rest on a further run, with no atom moved and the spins started along c. All the others leave it out. A small change in an actinide's spin doesn't show that the coupling matters little.", "The moments on plutonium are the spins alone, without the orbital moment, which opposes the spin and is usually as large or larger. The real moments on plutonium, and their order, may be quite different, or they may vanish."], "caution": "Some of these results are doubtful; see the notes after them.", "values": {"magnetic_order": "ferromagnetic", "kind_of_order_is_decided_in_this_method": false, "net_moment_μB_per_formula_unit": 4.0, "magnetisation_T": 0.29, "site_moments_μB": {"Pu": 3.54}, "with_spin_orbit": {"sizes_of_spin_moments_μB": {"Pu": 3.37}, "net_spin_moment_μB_per_formula_unit": 3.85}, "without_it_on_the_same_k_points": {"sizes_of_spin_moments_μB": {"Pu": 3.54}, "net_spin_moment_μB_per_formula_unit": 4.0}, "list_of_orders": [{"order": "parallel spins", "energy_meV_per_magnetic_atom": 0}, {"order": "spins opposed in none of the Pu–Pu pairs at 4.95 Å, none at 5.81 Å and all at 5.86 Å", "energy_meV_per_magnetic_atom": 0.1}, {"order": "spins opposed in all of the Pu–Pu pairs at 4.95 Å, all at 5.81 Å and none at 5.86 Å", "energy_meV_per_magnetic_atom": 0.2}, {"order": "spins opposed in all of the Pu–Pu pairs at 4.95 Å, all at 5.81 Å and all at 5.86 Å", "energy_meV_per_magnetic_atom": 0.3}]}, "structure": {"cell": {"a": 7.101, "b": 9.27, "c": 4.955, "beta": 102.38}, "sites": [["Ca", "2a", 0, 0, 0], ["Pu", "2a", 0, 0.6131, 0], ["Ge", "4c", 0.2196, 0.2931, 0.4138], ["O", "2b", 0, 0.245, 0.5], ["O", "4c", 0.1102, 0.8021, 0.2748], ["O", "4c", 0.2093, 0.4518, 0.2221], ["O", "4c", 0.2439, 0.6431, 0.7854]], "relaxed_in": "r²SCAN+U (U = 1 eV on Pu)", "starting_structure": "a calculated one from the Alexandria database"}, "ground_state": {"method": "r²SCAN+U", "program": "dft", "energy_above_hull_meV_per_atom": 60}, "notes_on_the_results": {"notes": ["By their coarse meshes of k-points, the list's energies can be several meV off.", "The lowest orders that were compared lie within 1 meV per magnetic atom of each other, so in this method the crystal would order only below about 10 K, if at all, unless other pairs of spins couple more strongly.", "The magnetic order is undecided, since the lowest states are too close to rank with confidence. One of them has opposed spins and no net moment, and the values are for another.", "This is the lowest state found from eight collinear starts. The list's distances and energies, per Pu, are from rougher runs with fewer k-points, on the structure relaxed from parallel spins. With the full k-points, and relaxed only where that promised a gain, the best other state lies 0.1 meV per Pu higher. The gap depends on the order: in r²SCAN+U and on the same k-points, another state, with opposed spins and no net moment, has a gap that is 0.11 eV wider. The list leaves out further states, from +0.5 up.", "An order of the f orbitals strains the crystal by up to 0.5% and shifts atoms by up to 0.06 Å, which is averaged out in the structure that is given.", "The electrons with a U may settle in several states, and this is the lowest that a search found in this cell. The orbitals with a U have less symmetry than the starting structure, and the atoms were free to follow."]}}